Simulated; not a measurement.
{"formula": "BaAg2SnSe2S2", "space_group": "C2", "property": "Seebeck coefficient against doping and temperature", "of": {"carriers": "electrons"}, "method": {"name": "Boltzmann equation at a constant relaxation time, on r²SCAN's bands with spin–orbit coupling and without rVV10", "program": "The DFT code and BoltzTraP2 26.3.1", "known_error": "In our tests on 18 doped crystals with gaps under 1 eV in r²SCAN, it missed 76 measured coefficients by 24 μV/K in the median, and nine in ten by under 100."}, "notes": ["BoltzTraP2 interpolated the bands from 200 k-points that symmetry leaves distinct, and misses further points near the edges by about 1 meV.", "The undoped values hang on the gap, and the coefficient above all on the assumption that electrons and holes have the same relaxation time. At 300 and 600 K they hold only for a perfect crystal, since a real one's defects can outnumber so few carriers. At 300 K the coefficient can be tens of μV/K off, since the sums count no state over 18 kT from the Fermi level.", "Each mass is that of one parabolic band with as many electrons and the same conductivity or Seebeck coefficient. Those are of the electrons alone, and count the undoped crystal's own among them.", "The values without an axis are for grains of all orientations side by side. In so low a symmetry the axes are the conductivity's principal ones, which are found anew at each doping and temperature.", "While one sign of carrier conducts, the coefficient depends on how the relaxation time changes with energy, and not on its length. The second set of values has scattering in proportion to the density of states, which in doped crystals missed measurements by more, nearly always falling short, and sometimes had the wrong sign.", "Doping only moves the Fermi level in the static crystal's bands, which is crude at 10²¹ per cm³. Phonon drag and polarons are left out, and whether the crystal can be so doped or so heated isn't calculated.", "The remaining notes are on the crystal's structure and ground state.", "r²SCAN+rVV10 puts Cu's and Ag's filled d levels too high, so such a compound's gap is typically 0.6 to 1.1 eV too narrow, and can close."], "caution": "Some of these results are doubtful; see the notes after them.", "structure": {"cell": {"a": 9.968, "b": 8.215, "c": 7.001, "beta": 132.87}, "sites": [["Ag", "2a", 0, 0, 0], ["Ag", "2a", 0, 0.3648, 0], ["Ba", "2b", 0, 0.6959, 0.5], ["Sn", "2b", 0, 0.2025, 0.5], ["Se", "4c", 0.2031, 0.0254, 0.9035], ["S", "4c", 0.1897, 0.369, 0.4825]], "relaxed_in": "r²SCAN+rVV10", "starting_structure": "a calculated one from the Open Quantum Materials Database"}, "values": {"net_doping_per_cm3": [1e+18, 1e+19, 1e+20, 1e+21], "seebeck_coefficient_microvolt_per_K": {"300 K": [-340, -158, -44, null], "600 K": [-432, -242, -92, -60], "900 K": [-293, -304, -145, -73]}, "seebeck_coefficient_with_scattering_by_density_of_states_microvolt_per_K": {"300 K": [-288, -114, -15, null], "600 K": [-374, -186, -33, 80], "900 K": [-305, -235, -65, 66]}, "seebeck_coefficient_by_axis_microvolt_per_K": {"best conducting": {"300 K": [-342, -159, -46, null], "600 K": [-434, -244, -94, -59], "900 K": [-324, -306, -146, -72]}, "second": {"300 K": [-339, -156, -41, null], "600 K": [-426, -237, -83, -71], "900 K": [-228, -293, -133, -84]}, "third": {"300 K": [-340, -158, -46, null], "600 K": [-434, -244, -99, -51], "900 K": [-323, -312, -158, -62]}}, "conductivity_over_relaxation_time_1e18_per_ohm_m_s": {"300 K": [0.093, 0.9, 7.4, null], "600 K": [0.085, 0.83, 6.8, 25], "900 K": [0.11, 0.69, 5.5, 21]}, "conductivity_over_relaxation_time_by_axis_1e18_per_ohm_m_s": {"best conducting": {"300 K": [0.13, 1.3, 11, null], "600 K": [0.12, 1.2, 10, 37], "900 K": [0.16, 1.0, 8.1, 31]}, "second": {"300 K": [0.088, 0.85, 6.6, null], "600 K": [0.079, 0.77, 6.0, 20], "900 K": [0.11, 0.62, 4.7, 17]}, "third": {"300 K": [0.059, 0.57, 4.8, null], "600 K": [0.054, 0.53, 4.4, 18], "900 K": [0.07, 0.45, 3.7, 16]}}, "undoped_seebeck_coefficient_microvolt_per_K": {"300 K": -208, "600 K": -98, "900 K": -40}, "undoped_seebeck_coefficient_with_scattering_by_density_of_states_microvolt_per_K": {"300 K": -505, "600 K": -262, "900 K": -153}, "undoped_seebeck_coefficient_by_axis_microvolt_per_K": {"best conducting": {"300 K": -281, "600 K": -148, "900 K": -79}, "second": {"300 K": -71, "600 K": -7, "900 K": 37}, "third": {"300 K": -290, "600 K": -149, "900 K": -88}}, "undoped_conductivity_over_relaxation_time_1e18_per_ohm_m_s": {"300 K": 5.7e-06, "600 K": 0.0064, "900 K": 0.083}, "undoped_conductivity_over_relaxation_time_by_axis_1e18_per_ohm_m_s": {"best conducting": {"300 K": 7.5e-06, "600 K": 0.0085, "900 K": 0.11}, "second": {"300 K": 6.1e-06, "600 K": 0.0068, "900 K": 0.088}, "third": {"300 K": 3.4e-06, "600 K": 0.0038, "900 K": 0.05}}, "undoped_carriers_of_each_sign_per_cm3": {"300 K": 36000000000000.0, "600 K": 4.4e+16, "900 K": 6.6e+17}, "fermi_level_above_the_conduction_band_bottom_eV": {"300 K": [-0.04, 0.04, 0.23, null], "600 K": [-0.13, 0.0, 0.21, 0.48], "900 K": [-0.24, -0.07, 0.15, 0.43]}, "conductivity_mass_in_electron_masses": {"300 K": [0.3, 0.31, 0.38, null], "600 K": [0.33, 0.34, 0.41, 1.1], "900 K": [0.4, 0.41, 0.51, 1.3]}, "seebeck_mass_in_electron_masses": {"300 K": [0.3, 0.31, 0.32, null], "600 K": [0.31, 0.32, 0.35, 1.0], "900 K": [0.36, 0.36, 0.42, 0.84]}, "highest_power_factor_over_relaxation_time_1e10_W_per_m_K2_s": {"300 K": 4.0, "600 K": 9.1, "900 K": 12}, "doping_at_that_power_factor_per_cm3": {"300 K": 8e+20, "600 K": 1e+21, "900 K": 5e+20}, "seebeck_coefficient_at_that_power_factor_microvolt_per_K": {"300 K": -40, "600 K": -60, "900 K": -89}, "with_a_coefficient_of_at_least_100_microvolt_per_K": {"highest_power_factor_over_relaxation_time_1e10_W_per_m_K2_s": {"300 K": 2.3, "600 K": 6.2, "900 K": 12}, "doping_at_that_power_factor_per_cm3": {"300 K": 1e+19, "600 K": 4e+19, "900 K": 3e+20}, "seebeck_coefficient_at_that_power_factor_microvolt_per_K": {"300 K": -135, "600 K": -139, "900 K": -100}}, "gap_of_these_bands_eV": 0.62}, "ground_state": {"method": "r²SCAN+rVV10", "program": "dft", "energy_above_hull_meV_per_atom": 6, "magnetic_order": "none"}, "notes_on_the_results": {"notes": ["The undoped crystal's own electrons and holes change the coefficient by 10 μV/K or more up to 10¹⁸ per cm³ at 900 K, and the second set's often at heavier doping and lower temperature too. Those values hang on the gap, and on giving electrons and holes the same relaxation time. r²SCAN usually makes a gap too narrow. HSE06 gives these bands a gap of 1.14 eV.", "The bands have a gap of 0.62 eV, against a gap of 0.62 eV without spin–orbit coupling.", "Within 0.3 eV of their bottom, the conduction bands have minima at Γ (one valley).", "A null Seebeck coefficient at one doping is where the Fermi level would lie over 0.5 eV beyond the gap, which wasn't calculated.", "The highest power factor is sought among the dopings of 10¹⁷ to 10²¹ per cm³ that give the coefficient the carriers' own sign, and leave the Fermi level within 0.5 eV of the gap. At 300 and 600 K it is still rising at one of those limits. At 300, 600 and 900 K its coefficient is under 100 μV/K in size, so the carriers' own conduction of heat would leave a poor thermoelectric."]}, "run_times": {"this_property": ["r²SCAN single point, 2 runs (8 atoms): 19 s (60 k-points) and 40 s (192 k-points) on 4 vCPUs (AMD EPYC).", "r²SCAN single point with band energies (8 atoms, 5×5×5 k-mesh, bands at 185 k-points): 26 s on 16 vCPUs (AMD EPYC).", "r²SCAN single point with band energies (8 atoms, 5×5×5 k-mesh, bands at 10 k-points): 33 s on 4 vCPUs (AMD EPYC).", "r²SCAN+SOC single point with band energies, 3 runs (8 atoms, 100 k-points): from 35 s (bands at 60 k-points) to 63 s (bands at 81 k-points) on 16 vCPUs (Intel Xeon), summing to 2.6 min.", "BoltzTraP2, band interpolation and Boltzmann transport (8 atoms, 4 bands, 200 irreducible k-points): 4 s on 4 vCPUs (AMD EPYC).", "BoltzTraP2, band interpolation and search for valleys (8 atoms, 4 bands, 200 irreducible k-points): 3 s on 4 vCPUs (AMD EPYC).", "Together these used 55 vCPU-minutes."]}}